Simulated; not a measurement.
{"formula": "C7H3AgN2O6", "space_group": "P2_1/c", "property": "surface energy and band edges", "of": {"face": "(0 1 1)", "termination": "O (out of CO2), with O (out of C3O2) at 0.29 Å, N at 0.57 Å, O at 1.52 Å, CH at 1.65 Å, H at 2.01 Å, CON at 2.15 Å, C at 2.31 Å, H at 2.57 Å, C3O (out of C3O2) at 3.12 Å, CO (out of CO2) at 3.39 Å and CNH at 3.66 Å beneath it as cut"}, "method": {"name": "r²SCAN+rVV10 on a slab, with HSE06 for the band edges that are marked so", "program": "dft", "known_error": "In our tests on ten faces, ionisation energies were on average 0.4 eV off in HSE06 and 0.8 in r²SCAN, and up to 1.1 and 1.7 too low (MgO), and seven faces' affinities 0.3 and 0.4 eV off on average, and up to 0.9 and 1.2; the surface energy is untested."}, "notes": ["The band edges are the crystal's own, and leave out the face's states in the gap.", "Layers, chains or molecules can stay where the learned potential left them, with forces under the limit, so the outer atoms' moves are unsure.", "The cut isn't flat, but goes round some atoms.", "The cut breaks only long contacts, 6.0 Ag–O (2.74 to 2.94 Å) per nm², for the two new faces together.", "The slab is bare and stoichiometric. A learned potential (PET-OMat) chose its cut and starting positions, from which r²SCAN+rVV10 relaxed it, with its middle held. A reconstruction may have been missed.", "The remaining notes are on the crystal's structure and ground state.", "r²SCAN+rVV10 puts Cu's and Ag's filled d levels too high, so such a compound's gap is typically 0.6 to 1.1 eV too narrow, and can close."], "values": {"surface_energy_J_per_m2": 0.21, "ionisation_energy_eV": 6.77, "electron_affinity_eV": 5.61, "ionisation_energy_hse06_eV": 7.61, "electron_affinity_hse06_eV": 5.26, "gap_at_face_eV": 1.03, "filled_surface_states_above_valence_top_eV": 0.14, "tensile_surface_stress_averaged_over_directions_N_per_m": 0.3, "outer_atoms_move_out_from_slab_middle_A": {"O": 0.06}}, "structure": {"cell": {"a": 5.401, "b": 9.082, "c": 16.032, "beta": 94.17}, "sites": [["Ag", "4e", 0.186, 0.0882, 0.4698], ["C", "4e", 0.2201, 0.5117, 0.6753], ["C", "4e", 0.3108, 0.5434, 0.1411], ["C", "4e", 0.3432, 0.6373, 0.2876], ["C", "4e", 0.3251, 0.0622, 0.111], ["C", "4e", 0.3228, 0.5113, 0.7573], ["C", "4e", 0.4531, 0.5613, 0.2247], ["C", "4e", 0.4565, 0.6376, 0.368], ["O", "4e", 0.0821, 0.1061, 0.9189], ["O", "4e", 0.1081, 0.1543, 0.7877], ["O", "4e", 0.0985, 0.5997, 0.1344], ["O", "4e", 0.1263, 0.7339, 0.9156], ["O", "4e", 0.4129, 0.0312, 0.5866], ["O", "4e", 0.4352, 0.7131, 0.5048], ["N", "4e", -0.0057, 0.5972, 0.6549], ["N", "4e", 0.3313, 0.7113, 0.4344], ["H", "4e", 0.1651, 0.6899, 0.2741], ["H", "4e", 0.2423, 0.0598, 0.0477], ["H", "4e", 0.2322, 0.5688, 0.8057]], "relaxed_in": "r²SCAN+rVV10", "starting_structure": "a measured one from the Crystallography Open Database", "slab": {"atoms": 228, "thickness_A": 23.7, "surface_cell": {"a": 5.4, "b": 18.43, "gamma": 86.4}}}, "ground_state": {"method": "r²SCAN+rVV10", "program": "dft", "energy_above_hull_meV_per_atom": 531, "magnetic_order": "none"}, "notes_on_the_results": {"notes": ["The remaining notes are on the crystal's structure and ground state.", "Its volume ends 8% smaller and its cell's b ends 7% shorter than in the measured structure from which it began. The calculation leaves out thermal and zero-point expansion."]}, "run_times": {"this_property": ["The learned potential PET-OMat, first guess at the structure, which DFT may not use (76 atoms): 29 s on 4 vCPUs (AMD EPYC).", "The learned potential PET-OMat, screening and relaxations of candidate slabs, 5 runs: from 10 s (at most 128 atoms) to 8.7 min (at most 200 atoms, 3 faces) on 16 vCPUs (Intel Xeon), summing to 21 min.", "r²SCAN+rVV10 relaxation in a fixed cell, 6 runs (cell with vacuum): from 34 s (76 atoms, 6 k-points, 11 steps) to 2.7 min (228 atoms, 3 k-points, 12 steps) on 16 vCPUs, summing to 9.3 min.", "r²SCAN+rVV10 single point, 12 runs: from 13 s (76 atoms, 24 k-points) to 94 s (228 atoms, 8 k-points, cell with vacuum) on 16 vCPUs, summing to 8.0 min.", "r²SCAN+rVV10 single point with band energies, 5 runs: from 8 s (76 atoms, 18 k-points, bands at 1 k-point) to 3.8 min (228 atoms, 8 k-points, bands at 22 k-points, cell with vacuum) on 16 vCPUs (AMD EPYC), summing to 7.7 min.", "HSE06 single point with band energies (76 atoms, 18 k-points, bands at 3 k-points): 51 s on 32 vCPUs (AMD EPYC).", "HSE06 single point, 3 runs (cell with vacuum): from 59 s (76 atoms, 6 k-points) to 2.8 min (152 atoms, 3 k-points) on 16 vCPUs (AMD EPYC), summing to 6.0 min.", "Together these used 14 vCPU-hours.", "These runs were for 3 cuts of its faces together."]}}